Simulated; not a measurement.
{"formula": "Ga2Te3", "space_group": "I4_1md", "property": "Seebeck coefficient against doping and temperature", "of": {"carriers": "holes"}, "method": {"name": "Boltzmann equation at a constant relaxation time, on r²SCAN's bands with spin–orbit coupling and without rVV10", "program": "The DFT code and BoltzTraP2 26.3.1", "known_error": "In our only tests with gaps over 1 eV in r²SCAN, on three oxides and TiCoSb, whose gaps reach 2.2 eV, it fell short of all 14 measured coefficients, typically by a third."}, "notes": ["BoltzTraP2 interpolated the bands from 149 k-points that symmetry leaves distinct, and misses further points near the edges by about 1 meV.", "Each mass is that of one parabolic band with as many holes and the same conductivity or Seebeck coefficient. Those are of the holes alone, and count the undoped crystal's own among them.", "The values without an axis are for grains of all orientations side by side.", "While one sign of carrier conducts, the coefficient depends on how the relaxation time changes with energy, and not on its length. The second set of values has scattering in proportion to the density of states, which in doped crystals missed measurements by more, nearly always falling short, and sometimes had the wrong sign.", "Doping only moves the Fermi level in the static crystal's bands, which is crude at 10²¹ per cm³. Phonon drag and polarons are left out, and whether the crystal can be so doped or so heated isn't calculated.", "The remaining notes are on the crystal's structure and ground state.", "The gap in r²SCAN+rVV10 is typically 20 to 30% too narrow, by our tests.", "With spin–orbit coupling a gap in r²SCAN+rVV10 is usually too narrow, so it needn't be nearer the real one than the gap without."], "caution": "Some of these results are doubtful; see the notes after them.", "values": {"net_doping_per_cm3": [1e+18, 1e+19, 1e+20, 1e+21], "seebeck_coefficient_microvolt_per_K": {"300 K": [383, 199, 83, 35], "600 K": [512, 320, 164, 68], "900 K": [560, 402, 226, 93]}, "seebeck_coefficient_with_scattering_by_density_of_states_microvolt_per_K": {"300 K": [309, 128, 21, 7], "600 K": [416, 223, 70, 14], "900 K": [476, 293, 120, 24]}, "seebeck_coefficient_by_axis_microvolt_per_K": {"a": {"300 K": [380, 196, 80, 37], "600 K": [507, 315, 161, 72], "900 K": [564, 400, 225, 98]}, "c": {"300 K": [406, 222, 101, 26], "600 K": [540, 346, 180, 49], "900 K": [540, 414, 229, 69]}}, "conductivity_over_relaxation_time_1e18_per_ohm_m_s": {"300 K": [0.063, 0.59, 4.1, 30], "600 K": [0.047, 0.45, 3.8, 28], "900 K": [0.04, 0.38, 3.5, 26]}, "conductivity_over_relaxation_time_by_axis_1e18_per_ohm_m_s": {"a": {"300 K": [0.084, 0.77, 5.1, 37], "600 K": [0.06, 0.58, 4.7, 35], "900 K": [0.05, 0.47, 4.3, 33]}, "c": {"300 K": [0.022, 0.22, 2.0, 16], "600 K": [0.02, 0.2, 1.9, 14], "900 K": [0.02, 0.18, 1.8, 13]}}, "undoped_seebeck_coefficient_microvolt_per_K": {"600 K": -118, "900 K": -70}, "undoped_seebeck_coefficient_with_scattering_by_density_of_states_microvolt_per_K": {"600 K": 447, "900 K": 285}, "undoped_seebeck_coefficient_by_axis_microvolt_per_K": {"a": {"600 K": 2, "900 K": 7}, "c": {"600 K": -502, "900 K": -312}}, "undoped_conductivity_over_relaxation_time_1e18_per_ohm_m_s": {"600 K": 0.00022, "900 K": 0.012}, "undoped_conductivity_over_relaxation_time_by_axis_1e18_per_ohm_m_s": {"a": {"600 K": 0.00025, "900 K": 0.014}, "c": {"600 K": 0.00016, "900 K": 0.0086}}, "undoped_carriers_of_each_sign_per_cm3": {"600 K": 2200000000000000.0, "900 K": 1.5e+17}, "fermi_level_below_the_valence_band_top_eV": {"300 K": [-0.05, 0.02, 0.13, 0.39], "600 K": [-0.17, -0.05, 0.1, 0.37], "900 K": [-0.33, -0.15, 0.05, 0.35]}, "conductivity_mass_in_electron_masses": {"300 K": [0.44, 0.48, 0.69, 0.95], "600 K": [0.61, 0.62, 0.74, 1.0], "900 K": [0.74, 0.75, 0.82, 1.1]}, "seebeck_mass_in_electron_masses": {"300 K": [0.42, 0.44, 0.63, 1.2], "600 K": [0.58, 0.6, 0.75, 1.2], "900 K": [0.75, 0.76, 0.86, 1.1]}, "highest_power_factor_over_relaxation_time_1e10_W_per_m_K2_s": {"300 K": 4.3, "600 K": 14, "900 K": 25}, "doping_at_that_power_factor_per_cm3": {"300 K": 5e+20, "600 K": 5e+20, "900 K": 5e+20}, "seebeck_coefficient_at_that_power_factor_microvolt_per_K": {"300 K": 53, "600 K": 92, "900 K": 126}, "with_a_coefficient_of_at_least_100_microvolt_per_K": {"highest_power_factor_over_relaxation_time_1e10_W_per_m_K2_s": {"300 K": 2.7, "600 K": 14}, "doping_at_that_power_factor_per_cm3": {"300 K": 6e+19, "600 K": 4e+20}, "seebeck_coefficient_at_that_power_factor_microvolt_per_K": {"300 K": 101, "600 K": 101}}, "gap_of_these_bands_eV": 1.04}, "structure": {"cell": {"a": 7.691, "c": 11.708}, "sites": [["Ga", "8b", 0, 0.2319, 0], ["Te", "4a", 0, 0, 0.6173], ["Te", "8b", 0, 0.2449, 0.2236]], "relaxed_in": "r²SCAN+rVV10", "starting_structure": "a calculated one from the Alexandria database"}, "ground_state": {"method": "r²SCAN+rVV10", "program": "dft", "energy_above_hull_meV_per_atom": 32, "magnetic_order": "none"}, "notes_on_the_results": {"notes": ["The undoped crystal's own electrons and holes change the coefficient by 10 μV/K or more up to 10¹⁸ per cm³ at 900 K, and the second set's often at heavier doping and lower temperature too. Those values hang on the gap, and on giving electrons and holes the same relaxation time. r²SCAN usually makes a gap too narrow. HSE06 gives these bands a gap of 1.41 eV.", "The bands have a gap of 1.04 eV, against a gap of 1.24 eV without spin–orbit coupling.", "Within 0.3 eV of their top, the valence bands have maxima at Γ (one valley) and at Γ (one valley, 0.19 eV lower).", "The undoped values hang on the gap, and the coefficient above all on the assumption that electrons and holes have the same relaxation time. At 600 and 900 K the two sets disagree even in its sign, so the bands alone don't settle it. At 600 K they hold only for a perfect crystal, since a real one's defects can outnumber so few carriers. At 600 K the coefficient can be tens of μV/K off, since the sums count no state over 18 kT from the Fermi level. At 300 K the gap is too wide for the sums to give them.", "The highest power factor is sought among the dopings of 10¹⁷ to 10²¹ per cm³ that give the coefficient the carriers' own sign, and leave the Fermi level within 0.5 eV of the gap. At 300 and 600 K its coefficient is under 100 μV/K in size, so the carriers' own conduction of heat would leave a poor thermoelectric.", "The remaining notes are on the crystal's structure and ground state.", "The crystal lies 32 meV per atom above another structure of this formula, one from the Materials Project in space group Cc."]}, "run_times": {"this_property": ["r²SCAN single point, 2 runs (10 atoms): 10 s (3×3×3 k-mesh) and 19 s (5×5×5 k-mesh) on 4 vCPUs (AMD EPYC).", "r²SCAN single point with band energies, 4 runs (10 atoms, 3×3×3 k-mesh): from 14 s (bands at 8 k-points) to 21 s (bands at 29 k-points) on 4 vCPUs (AMD EPYC), summing to 66 s.", "r²SCAN+SOC single point with band energies, 3 runs (10 atoms, 3×3×3 k-mesh): from 20 s (bands at 18 k-points) to 47 s (bands at 87 k-points) on 16 vCPUs (AMD EPYC), summing to 1.8 min.", "BoltzTraP2, band interpolation and Boltzmann transport (10 atoms, 16 bands, 149 irreducible k-points): 4 s on 4 vCPUs (AMD EPYC).", "BoltzTraP2, band interpolation and search for valleys (10 atoms, 16 bands, 149 irreducible k-points): 3 s on 4 vCPUs (AMD EPYC).", "Together these used 36 vCPU-minutes."]}}